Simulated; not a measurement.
{"material": "ZrIr3B4", "space_group": "P6_3/m (176)", "method": "Plane-wave PAW DFT in our DFT code, on a perfect, fully ordered crystal, which may really be disordered, or stable only at another pressure or temperature. The main method, r²SCAN, relaxed it at 0 K within its space group, and searched its primitive cell for a lower electronic or magnetic state. Its Fermi surface is in r²SCAN, PBEsol, LAK (the meta-GGA of Lebeda, Aschebrock and Kümmel), HSE06 and r²SCAN with spin–orbit coupling, all from that structure and any moments, with no further search. Spin–orbit coupling is left out unless it's named. The interpolated bands were cut into sheets at a row of energies, for a thermal mean at 295 K, and Chambers's formula was summed over the electrons' semiclassical orbits on them, without magnetic breakdown. Except in any section on phonons, the scattering isn't calculated. Every state is assumed to have either the same mean free path λ or the same relaxation time, whose size then cancels from the weak-field Hall coefficient.", "definitions": "The Hall tensor R is that of E = (R B) × J, and is negative for electrons. Its mean is a third of its trace. The Hall density is 1/|eR|, from that mean, and counts the carriers only for a single round pocket. ρλ is the resistivity times an equal path, and its mean is that of the mean conductivity. The Hall mobility is the size of the mean R over the mean resistivity, so in an anisotropic metal it mixes directions. It's left out where the anisotropy is extreme, or puts it above the mobility for every choice of axes. The ballistic conductance is per area of the named plane. x lies along a, y in the plane of a and b, and z at right angles to both.", "tests": "Our tests, as shares of a Hall tensor's largest component (or of 0.5e-10 m³/C, if that is more), for assumed scattering: in the main method, finer meshes and sheets moved about 4,000 metals' tensors at 0 K by a median 0.3%, about one in 100 by over 10%, and the worst by 56%. Our own sum over the triangles stands in for the orbits where the usual sheets failed, where ρλ differs over tenfold between directions, or where the tensors at 0 and 295 K lie very far apart. In PBEsol, VASP with BoltzTraP2 repeated 131 cells of up to 8 atoms within a median 2.5% for equal paths and 5% for equal times, though a tenth were over about 20% off, and the worst 73%. The finer settings moved the mean transverse magnetoresistance at 100 T nm by a median 0.3% of itself and up to 20%, where it's over 0.001%. HSE06's k-mesh is twice as coarse as the others', and neither it nor the phonons' meshes were tested.", "lab_check": "Our Hall coefficients missed their lab check, which was fixed beforehand for equal paths. In 15 nonmagnetic compounds at room temperature, two of them silicides and none an aluminide, the main method's differed from the measured ones by a median 59%, with one sign wrong, and 5 of 14 elements' signs were wrong too. For equal times the compounds' differed by 57%, with no sign wrong. With the phonons' own scattering they differed by 39%, with no sign wrong, in the 14 that gave a value. Most of the measurements are of films or were read off figures, and three doubtful ones were left out. Other studies of three of our worst misses, which we looked for only afterwards, differ from those used by up to tenfold and lie nearer to ours, so these figures may overstate our errors up to twofold.", "series": ["Crystals in P6_3/m with 2+6 B, 6 Ir and 2 X in the primitive cell: Hall coefficients"], "doubts": ["Some of these results are doubtful; see the notes after them."], "with_the_phonons'_scattering": "Its phonons weren't calculated, so its stability is unchecked too.", "Hall_coefficient_at_295_K_for_assumed_scattering_1e-10_m3_C": {"r²SCAN": {"equal_mean_free_paths": {"field along a": -5.08, "field along c": 2.67, "mean": -2.5}, "equal_relaxation_times": {"field along a": -3.37, "field along c": 3.31, "mean": -1.14}}, "PBEsol": {"equal_mean_free_paths": {"field along a": -4.43, "field along c": 5.22, "mean": -1.21}, "equal_relaxation_times": {"field along a": -3.01, "field along c": 4.5, "mean": -0.509}}, "LAK": {"equal_mean_free_paths": {"field along a": -4.63, "field along c": 2.69, "mean": -2.19}, "equal_relaxation_times": {"field along a": -3.52, "field along c": 3.3, "mean": -1.24}}, "HSE06": {"equal_mean_free_paths": {"field along a": -3.77, "field along c": 6.6, "mean": -0.312}, "equal_relaxation_times": {"field along a": -3.33, "field along c": 5.84, "mean": -0.275}}, "r²SCAN with spin–orbit coupling": {"equal_mean_free_paths": {"field along a": -6.78, "field along c": 2.14, "mean": -3.81}, "equal_relaxation_times": {"field along a": -4.72, "field along c": 5.15, "mean": -1.43}}}, "its_mean_for_equal_paths": {"sign": "All 5 methods with a value have it negative, though they share that assumption.", "range_across_methods_1e-10_m3_C": 3.5, "as_percent_of_their_mean_size": 170.0}, "from_that_mean": {"r²SCAN": {"sign": "as of electrons", "Hall_density_1e22_per_cm3": 2.5, "Hall_density_per_atom": 0.275, "Hall_mobility_for_each_nm_of_path_cm2_V_s": 1.31}, "PBEsol": {"sign": "as of electrons", "Hall_density_1e22_per_cm3": 5.15, "Hall_density_per_atom": 0.566, "Hall_mobility_for_each_nm_of_path_cm2_V_s": 0.634}, "LAK": {"sign": "as of electrons", "Hall_density_1e22_per_cm3": 2.85, "Hall_density_per_atom": 0.314, "Hall_mobility_for_each_nm_of_path_cm2_V_s": 1.14}, "r²SCAN with spin–orbit coupling": {"sign": "as of electrons", "Hall_density_1e22_per_cm3": 1.64, "Hall_density_per_atom": 0.18, "Hall_mobility_for_each_nm_of_path_cm2_V_s": 1.89}}, "by_band_in_r²SCAN_for_equal_paths": {"about": "The bands near the Fermi level, upwards in energy, but for those with next to no part. Two that a screw axis sticks together on a face of the zone count as one.", "bands": [{"percent_of_the_conductivity": 100.0, "part_of_the_mean_Hall_coefficient_1e-10_m3_C": -2.5}]}, "magnetoresistance": {"about": "The rise of the resistivity in a field, in % and to no finer than 0.001, for equal paths. It depends only on the field times the path. A mean is over fields and currents along x, y and z. These values have no lab check.", "transverse_mean": {"r²SCAN": {"100 T nm": 0.81, "1000 T nm": 31.0}, "PBEsol": {"100 T nm": 0.82, "1000 T nm": 31.0}, "LAK": {"100 T nm": 0.85, "1000 T nm": 32.0}, "HSE06": {"100 T nm": 0.8, "1000 T nm": 31.0}, "r²SCAN with spin–orbit coupling": {"100 T nm": 0.87, "1000 T nm": 30.0}}, "longitudinal_mean": {"r²SCAN": {"100 T nm": 0.5, "1000 T nm": 19.0}, "PBEsol": {"100 T nm": 0.53, "1000 T nm": 19.0}, "LAK": {"100 T nm": 0.5, "1000 T nm": 19.0}, "HSE06": {"100 T nm": 0.53, "1000 T nm": 19.0}, "r²SCAN with spin–orbit coupling": {"100 T nm": 0.49, "1000 T nm": 18.0}}, "in_r²SCAN_at_100_T_nm": {"field along x": {"current along x": 0.69, "current along y": 1.3, "current along z": 0.47}, "field along y": {"current along x": 1.3, "current along y": 0.68, "current along z": 0.47}, "field along z": {"current along x": 0.68, "current along y": 0.68, "current along z": 0.12}}}, "Fermi_surface": {"r²SCAN": {"rho_lambda_1e-16_ohm_m2": {"along a": 28.4, "along c": 11.5, "mean": 19.0}, "mean_speed_1e5_m_s": 3.64, "ballistic_conductance_1e15_S_m2": {"(0001)": 0.539, "(10-10)": 0.302, "(11-20)": 0.302, "(10-11)": 0.499}}, "PBEsol": {"rho_lambda_1e-16_ohm_m2": {"along a": 30.0, "along c": 11.1, "mean": 19.1}, "mean_speed_1e5_m_s": 3.54, "ballistic_conductance_1e15_S_m2": {"(0001)": 0.551, "(10-10)": 0.292, "(11-20)": 0.293, "(10-11)": 0.507}}, "LAK": {"rho_lambda_1e-16_ohm_m2": {"along a": 28.4, "along c": 11.7, "mean": 19.2}, "mean_speed_1e5_m_s": 3.55, "ballistic_conductance_1e15_S_m2": {"(0001)": 0.53, "(10-10)": 0.3, "(11-20)": 0.3, "(10-11)": 0.491}}, "HSE06": {"rho_lambda_1e-16_ohm_m2": {"along a": 29.6, "along c": 11.6, "mean": 19.5}, "mean_speed_1e5_m_s": 3.83, "ballistic_conductance_1e15_S_m2": {"(0001)": 0.529, "(10-10)": 0.288, "(11-20)": 0.289, "(10-11)": 0.489}}, "r²SCAN with spin–orbit coupling": {"rho_lambda_1e-16_ohm_m2": {"along a": 30.5, "along c": 12.0, "mean": 20.1}, "mean_speed_1e5_m_s": 3.24, "ballistic_conductance_1e15_S_m2": {"(0001)": 0.512, "(10-10)": 0.283, "(11-20)": 0.282, "(10-11)": 0.475}}}, "at_0_K": {"Hall_coefficient_1e-10_m3_C": {"r²SCAN": {"equal_mean_free_paths": {"field along a": -6.69, "field along c": -0.098, "mean": -4.49}, "equal_relaxation_times": {"field along a": -3.37, "field along c": 3.52, "mean": -1.07}}}, "largest_change_of_a_component_with_finer_meshes_and_sheets_in_r²SCAN": {"equal_mean_free_paths": {"1e-10_m3_C": 0.11, "percent_of_the_largest_component": 1.6}, "equal_relaxation_times": {"1e-10_m3_C": 0.009, "percent_of_the_largest_component": 0.3}}}, "copper_calculated_likewise": {"Hall_coefficient_at_295_K_1e-10_m3_C": {"with_the_phonons'_scattering": {"r²SCAN": -0.399, "PBEsol": -0.389, "RPBE": -0.477}, "equal_mean_free_paths": {"r²SCAN": -0.357, "PBEsol": -0.358, "LAK": -0.35, "HSE06": -0.375}, "equal_relaxation_times": {"r²SCAN": -0.452, "PBEsol": -0.453, "LAK": -0.444, "HSE06": -0.472}}, "transverse_magnetoresistance_at_100_T_nm_percent": {"r²SCAN": 0.027, "PBEsol": 0.027, "LAK": 0.027, "HSE06": 0.028}}, "structure_in_r²SCAN": {"conventional_cell": {"lengths_A": [7.5858, 7.5858, 3.5276], "angles_deg": [90.0, 90.0, 120.0]}, "primitive_vectors_A": [[7.5858, 0.0, 0.0], [-3.7929, 6.5695, 0.0], [0.0, 0.0, 3.5276]], "fractional_sites": [["Zr", 0.3333, 0.6667, 0.25], ["Zr", 0.6667, 0.3333, 0.75], ["Ir", 0.3308, 0.0739, 0.25], ["Ir", 0.9261, 0.2569, 0.25], ["Ir", 0.7431, 0.6692, 0.25], ["Ir", 0.6692, 0.9261, 0.75], ["Ir", 0.0739, 0.7431, 0.75], ["Ir", 0.2569, 0.3308, 0.75], ["B", 0.0, 0.0, 0.0], ["B", 0.0, 0.0, 0.5], ["B", 0.4474, 0.3966, 0.25], ["B", 0.6034, 0.0508, 0.25], ["B", 0.9492, 0.5526, 0.25], ["B", 0.5526, 0.6034, 0.75], ["B", 0.3966, 0.9492, 0.75], ["B", 0.0508, 0.4474, 0.75]]}, "notes_on_the_results": {"doubts": ["In HSE06 the program warned of a possible lower state, with a gap or unpaired spins, though true metals can get that warning too. None was searched for.", "In r²SCAN its ρλ differs 2.5-fold between directions, so a polycrystal's Hall coefficient can lie far from this mean."]}, "run_times": ["r²SCAN relaxation of the crystal, with a search for lower electronic states, in our DFT code (16 atoms): 225 s on 32 vCPUs (AMD EPYC).", "r²SCAN Fermi sheets at 295 K, with their orbits in a magnetic field, in our DFT code (16 atoms): 102 s on 16 vCPUs (Intel Xeon).", "r²SCAN Fermi sheets at 0 K, with their orbits in a magnetic field, in our DFT code, 2 runs (16 atoms): 41 to 46 s each on 16 vCPUs (AMD EPYC 9R45, Intel Xeon).", "PBEsol Fermi sheets at 295 K, with their orbits in a magnetic field, in our DFT code (16 atoms): 55 s on 16 vCPUs (AMD EPYC).", "LAK Fermi sheets at 295 K, with their orbits in a magnetic field, in our DFT code (16 atoms): 75 s on 16 vCPUs (Intel Xeon).", "HSE06 Fermi sheets at 295 K, with their orbits in a magnetic field, in our DFT code (16 atoms): 137 s on 16 vCPUs (Intel Xeon).", "r²SCAN with spin–orbit coupling Fermi sheets at 295 K, with their orbits in a magnetic field, in our DFT code (16 atoms): 273 s on 16 vCPUs (Intel Xeon)."]}